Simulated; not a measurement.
{"formula": "PtOF2", "space_group": "Pca2_1", "property": "Bader charges", "method": {"name": "r²SCAN+rVV10, with Bader's analysis of the density", "program": "our DFT code", "known_error": "In our tests on over 100 crystals, our DFT code's and VASP's mean charges of an element differed by 0.01 e in the median, and by about 0.3 e at most, in perchlorates, where our DFT code's match a calculation with all the electrons."}, "notes": ["A Bader charge is not an oxidation state: in a salt it's usually smaller, and in an alloy it also counts how the atoms share the space.", "Our own script averages the atoms' charges, and gives any maximum of the density on a bond between two like atoms of a non-metal or metalloid to those atoms.", "The values leave out spin–orbit coupling.", "The remaining notes are on the crystal's structure and ground state.", "With spin–orbit coupling a gap in r²SCAN+rVV10 is usually too narrow, so it needn't be nearer the real one than the gap without."], "caution": "The crystal's structure or ground state is in some doubt; see the notes after the results.", "values": {"mean_charges_e": {"Pt": 1.86, "O": -0.84, "F": -0.51}, "mean_basin_volumes_Å3": {"Pt": 11.9, "O": 9.1, "F": 12.1}}, "structure": {"cell": {"a": 4.895, "b": 7.478, "c": 4.938}, "sites": [["Pt", "4a", 0.007, 0.1625, 0], ["O", "4a", 0.1461, 0.0721, 0.3508], ["F", "4a", 0.1541, 0.3816, 0.1218], ["F", "4a", 0.1644, 0.7339, 0.1675]], "relaxed_in": "r²SCAN+rVV10", "starting_structure": "a calculated one from the Open Quantum Materials Database"}, "ground_state": {"method": "r²SCAN+rVV10", "program": "our DFT code", "energy_above_hull_meV_per_atom": 40, "magnetic_order": "none"}, "notes_on_the_results": {"notes": ["The remaining notes are on the crystal's structure and ground state.", "In our tests on compounds of Rh, Ir, Pd, Pt or Au with oxygen or a halogen, so narrow a gap in r²SCAN+rVV10 was typically 45 to 65% narrower than HSE06's, which may itself be too wide."]}, "run_times": {"this_property": ["Our DFT code, r²SCAN+rVV10 single point with Bader charges (16 atoms, 216 k-points): 44 s on 4 vCPUs (AMD EPYC)."]}}